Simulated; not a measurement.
{"formula": "Nb2V3Si4", "space_group": "P2_1/c", "property": "relaxed structure and formation energy", "method": {"name": "r²SCAN", "program": "dft", "known_error": "On magnetic metals in our tests, it missed measured formation enthalpies by 0.08 eV per atom and volumes by 2% on average. Its competing phases and elements may have used any of our builds. Put on one zero, their energies agreed within 0.13 meV per atom in nine of ten, but about one magnetic run in fifty ended in another state."}, "notes": ["A learned potential took the relaxation's first steps, and DFT finished it. No distortion of lower symmetry was looked for, except any that an order of spins or orbitals brings, so the crystal may be unstable against one.", "The hull is built from a list of measured and predicted phases of these elements, in the same method. Most of those were relaxed by a learned potential and then loosely by DFT, which in a few left the potential's cell as it was.", "In our tests the cohesive energies of 22 transition metals missed by 0.4 eV per atom on average, and a compound carries its elements' errors in proportion.", "The states at the Fermi level are averaged over about 0.1 eV.", "A label such as V1 counts that element's sites, in the structure's order.", "The formation energy is relative to bcc Nb, bcc V and diamond Si.", "Our list of phases has no other structure of this formula, so none was compared."], "caution": "Some of these results are doubtful; see the notes after them.", "structure": {"cell": {"a": 6.459, "b": 6.471, "c": 6.372, "beta": 109.54}, "sites": [["Nb", "4e", 0.3098, 0.1706, 0.44], ["V", "2a", 0, 0, 0], ["V", "4e", 0.2479, 0.6724, 0.2539], ["Si", "4e", 0.005, 0.1295, 0.6318], ["Si", "4e", 0.4234, 0.5407, 0.6458]], "relaxed_in": "r²SCAN", "before_relaxation": {"source": "a calculated one from the Alexandria database", "space_group": "P2_1/c", "cell": {"a": 6.5, "b": 6.506, "c": 6.407, "beta": 109.62}, "sites": [["Nb", "4e", 0.3113, 0.1705, 0.442], ["V", "2a", 0, 0, 0], ["V", "4e", 0.2485, 0.6725, 0.2539], ["Si", "4e", 0.0058, 0.1299, 0.6325], ["Si", "4e", 0.4227, 0.54, 0.646]]}}, "values": {"formation_energy_eV_per_atom": -0.653, "energy_above_hull_meV_per_atom": 0, "cohesive_energy_eV_per_atom": 5.71, "band_gap_eV": 0.0, "states_at_fermi_level_per_eV_per_atom": 0.69, "unenhanced_sommerfeld_coefficient_mJ_per_K2_per_mol_of_atoms": 1.62, "density_g_per_cm3": 5.97, "volume_Å3_per_atom": 13.94, "magnetic_order": "antiferromagnetic", "kind_of_order_is_decided_in_this_method": false, "net_moment_μB_per_formula_unit": 0.0, "dimensions_of_bonding": 3, "is_polar": false, "nearest_neighbours_Å": {"Si–Si": 2.36, "V–Si": 2.37, "Nb–Si": 2.61}, "neighbours": {"Nb": "7 Si at 2.61 to 2.76 Å, 8 V at 3.03 to 3.47 Å and 3 Nb (1 at 3.20 and 2 at 3.35 Å)", "V1": "6 Si (2 at 2.50, 2 at 2.54 and 2 at 2.59 Å), 4 V at 2.82 Å and 4 Nb (2 at 3.03 and 2 at 3.05 Å)", "V2": "6 Si at 2.37 to 2.52 Å, 2 V at 2.82 Å and 6 Nb at 3.04 to 3.47 Å [2 more V at 3.34 Å]", "Si1": "1 Si at 2.36 Å, 5 V at 2.37 to 2.54 Å and 3 Nb (1 at 2.61, 1 at 2.66 and 1 at 2.74 Å)", "Si2": "4 V at 2.39 to 2.59 Å, 1 Si at 2.44 Å and 4 Nb at 2.62 to 2.76 Å"}, "lowest_mixture_of_other_formulas": [{"formula": "Nb4V2Si5", "space_group": "Ibam", "share_of_atoms": 0.611, "formation_energy_eV_per_atom": -0.678, "structure_is_from": "the Materials Project"}, {"formula": "V5Si3", "space_group": "I4/mcm", "share_of_atoms": 0.318, "formation_energy_eV_per_atom": -0.622, "structure_is_from": "the Materials Project"}, {"formula": "VSi2", "space_group": "P6_222", "share_of_atoms": 0.071, "formation_energy_eV_per_atom": -0.464, "structure_is_from": "the Materials Project"}], "energy_above_that_mixture_meV_per_atom": -8}, "notes_on_the_results": {"notes": ["The relaxed crystal is itself among the listed phases, one from Alexandria.", "The magnetic order is undecided, since the lowest states are too close to rank with confidence. Only some starts reach its moments, and DFT often gives such a metal moments that the real one lacks, so this one's may not be real."]}, "run_times": {"relaxation_and_ground_state": ["The learned potential PET-OMat, first guess at the structure, which DFT may not use (18 atoms): 7 s on 4 vCPUs (Intel Xeon).", "r²SCAN single point, 17 runs: from 12 s (18 atoms, 144 k-points, light settings) to 3.0 min (36 atoms, 75 k-points, spin-polarised, light settings) on 4 vCPUs, summing to 21 min.", "r²SCAN single point, 2 runs (36 atoms, spin-polarised): 5 s (72 k-points, light settings) and 6 s (192 k-points) on one H100 GPU.", "r²SCAN single point, 3 runs (light settings): from 4 s (18 atoms, 144 k-points) to 41 s (36 atoms, 72 k-points, spin-polarised) on 16 vCPUs, summing to 53 s.", "r²SCAN relaxation (18 atoms, 150 k-points, 5 steps): 30 s on 4 vCPUs (Intel Xeon 6975P-C).", "r²SCAN relaxation (36 atoms, 192 k-points, spin-polarised, 4 steps): 2.7 min on 16 vCPUs (AMD EPYC).", "r²SCAN single point with band energies (36 atoms, 192 k-points, bands at 168 k-points, spin-polarised): 7 s on one H100 GPU.", "Together these used 2.4 vCPU-hours and 18 s of an H100."]}}